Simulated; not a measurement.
{"formula": "Hf3ZrO8", "space_group": "P-1", "property": "lattice thermal conductivity", "of": {"temperature_K": 300}, "method": {"name": "the phonons' Boltzmann equation with three-phonon, four-phonon and isotope scattering, and wave-like tunnelling between branches, on forces from r²SCAN", "program": "The DFT code, phono3py 4.13 and FourPhonon 1.3, with our own scripts for the force constants", "known_error": "In our test of r²SCAN near 300 K on 44 crystals that are bonded in three dimensions, it lay typically 13% above single crystals' measured values and 50% above polycrystals', and one in ten was off by a factor of 2."}, "notes": ["The conductivity is the ordered model's. Scattering by disorder is left out, so the disordered alloy's may be several times lower, above all where it mixes unlike masses.", "The conductivity is a mean over directions, for the perfect lattice as it is at 0 K, whether or not that survives to this temperature.", "The force constants were fitted to the forces in 142 randomly displaced supercells, with Born charges found by perturbation theory with r²SCAN.", "The strongest bonds set the cubic forces' share, which says little of a loosely held atom.", "The carriers' medians are weighted by the heat that each mode carries, and that of the free path needn't be the product of the other two. These medians follow whichever modes still carry the heat, so more scattering can raise them.", "Branches are counted from the lowest at each wavevector.", "The phonons' mesh has 315 wavevectors, and a listed mode's share of the heat is that of all its equivalent wavevectors together. The modes nearest Γ also stand for the longer waves that the mesh misses, so their shares, and those of the lowest frequencies, depend on the mesh.", "Tunnelling between branches is in the conductivity, and is left out of the shares of the heat and of the medians. Tunnelling isn't calculated again for any figure in grains, with one isotope or without four-phonon scattering.", "The grains' walls are taken to scatter every phonon.", "Wavevectors q are in the reciprocal axes of the conventional cell.", "The values leave out spin–orbit coupling.", "The remaining notes are on the crystal's structure and ground state.", "The gap in r²SCAN is typically 20 to 30% too narrow, by our tests."], "values": {"conductivity_W_per_m_K": 9.5, "conductivity_by_axis_W_per_m_K": {"a": 9.6, "b": 8.4, "c": 10}, "principal_conductivities_W_per_m_K": [8.3, 9.9, 10], "isotopically_pure_conductivity_W_per_m_K": 9.5, "conductivity_in_100_nm_grains_W_per_m_K": 6.2, "lattice_thermal_diffusivity_mm2_per_s": 3.5, "isochoric_heat_capacity_MJ_per_m3_K": 2.7, "heat_carriers": {"median_free_path_nm": 46, "median_speed_km_per_s": 3.1, "median_lifetime_ps": 13, "percent_of_heat_capacity_that_carries_half_the_heat": 1.2}, "frequency_below_which_heat_is_carried_cm-1": {"50%": 70, "90%": 248}, "percent_of_heat_by_frequency_cm-1": {"0 to 50": 30, "50 to 100": 43, "100 to 150": 9, "150 to 200": 6, "200 to 250": 2, "250 to 300": 1, "300 to 350": 1, "350 to 400": 2, "400 to 450": 2, "over 450": 4}, "percent_of_heat_by_branch": {"1": 24, "2": 24, "3": 18, "4": 5, "5": 6, "6": 1, "7 to 72": 22}, "modes_that_carry_the_most_heat": [{"branch": 3, "at": "q = (1/9, 0, 0)", "equivalent_wavevectors": 2, "frequency_cm-1": 47, "speed_km_per_s": 6.3, "lifetime_ps": 38, "percent_of_heat": 2.7}, {"branch": 3, "at": "q = (0, 0, 1/5)", "equivalent_wavevectors": 2, "frequency_cm-1": 44, "speed_km_per_s": 6.7, "lifetime_ps": 35, "percent_of_heat": 2.4}, {"branch": 2, "at": "q = (0, 1/7, 0)", "equivalent_wavevectors": 2, "frequency_cm-1": 30, "speed_km_per_s": 3.4, "lifetime_ps": 67, "percent_of_heat": 1.8}, {"branch": 1, "at": "q = (1/9, 1/7, 0)", "equivalent_wavevectors": 2, "frequency_cm-1": 36, "speed_km_per_s": 3.4, "lifetime_ps": 78, "percent_of_heat": 1.8}, {"branch": 1, "at": "q = (1/9, 0, 0)", "equivalent_wavevectors": 2, "frequency_cm-1": 22, "speed_km_per_s": 3.0, "lifetime_ps": 96, "percent_of_heat": 1.6}, {"branch": 2, "at": "q = (0, 0, 1/5)", "equivalent_wavevectors": 2, "frequency_cm-1": 25, "speed_km_per_s": 3.9, "lifetime_ps": 65, "percent_of_heat": 1.5}, {"branch": 1, "at": "q = (0, 0, 1/5)", "equivalent_wavevectors": 2, "frequency_cm-1": 21, "speed_km_per_s": 3.2, "lifetime_ps": 91, "percent_of_heat": 1.4}, {"branch": 2, "at": "q = (1/9, 0, 0)", "equivalent_wavevectors": 2, "frequency_cm-1": 28, "speed_km_per_s": 3.8, "lifetime_ps": 52, "percent_of_heat": 1.4}], "heat_capacity_weighted_anharmonic_linewidth_percent_of_frequency": 1.5, "cubic_forces_at_classical_thermal_displacements_percent_of_harmonic": 12, "four_phonon_percent_of_heat_carrying_phonons_scattering": 3, "tunnelling_percent_of_conductivity": 6}, "structure": {"cell": {"a": 5.124, "b": 5.304, "c": 10.385, "alpha": 89.94, "beta": 89.92, "gamma": 80.54}, "sites": [["Hf", "2i", 0.2232, 0.2082, 0.4791], ["Hf", "2i", 0.2236, 0.2084, 0.9794], ["Hf", "2i", 0.2244, 0.7089, 0.7712], ["Zr", "2i", 0.224, 0.7088, 0.2711], ["O", "2i", 0.0497, 0.9791, 0.1281], ["O", "2i", 0.0504, 0.4769, 0.1206], ["O", "2i", 0.0526, 0.9777, 0.6284], ["O", "2i", 0.0536, 0.4797, 0.6207], ["O", "2i", 0.4289, 0.3458, 0.8335], ["O", "2i", 0.4303, 0.342, 0.3333], ["O", "2i", 0.4306, 0.844, 0.4175], ["O", "2i", 0.4314, 0.8451, 0.9164]], "relaxed_in": "r²SCAN", "starting_structure": "an ordered model of a disordered alloy, made by putting other elements into a structure from the Materials Project or the Crystallography Open Database and relaxing it with the learned potential PET-OMat"}, "ground_state": {"method": "r²SCAN", "program": "dft", "energy_above_hull_meV_per_atom": 0, "magnetic_order": "none"}, "notes_on_the_results": {"notes": ["The direction of the lowest principal value lies 18° from b.", "The conductivity would be 3% higher without four-phonon scattering, and unchanged in the relaxation-time approximation.", "Our own correction for the longest sound waves, which phono3py's mesh samples poorly, gives 12% of the conductivity.", "A separate calculation of its harmonic spectrum, by frozen waves, found no imaginary mode at its own wavevectors."]}, "run_times": {"this_property": ["Drawing of randomly displaced supercells: 4 s on 4 vCPUs (AMD EPYC).", "r²SCAN single point, 132 runs: from 12 s (72 atoms, 6 k-points) to 46 s (120 atoms, 2×2×2 k-mesh) on 16 vCPUs (AMD EPYC), summing to 50 min.", "r²SCAN single point, 14 runs (72 atoms): from 28 s (3 k-points) to 37 s (4 k-points) on 4 vCPUs (AMD EPYC), summing to 7.4 min.", "r²SCAN DFPT permittivity and Born charges with their ground state (24 atoms, 40 k-points, further k-points of its own for the field's response): 30 s on 16 vCPUs (AMD EPYC).", "phono3py and FourPhonon, phonon Boltzmann transport with three-phonon scattering and randomly sampled four-phonon processes, after a fit of force constants to given forces (24 atoms, 315 three-phonon q-points): 22 min on 16 vCPUs (Intel Xeon).", "Together these used 20 vCPU-hours."]}}